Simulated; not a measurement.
{"formula": "NiTa3S6", "space_group": "P6_322", "property": "plasma frequency and Fermi velocity", "method": {"name": "r²SCAN", "program": "The DFT code and BoltzTraP2 26.3.1", "known_error": "In our tests on 28 metals, its plasma frequencies missed the measured ones by 13% in the median and were mostly too high, most of all in the magnets Fe and FeSn, at 1.7 and 2.6 times the measured."}, "notes": ["BoltzTraP2 interpolated the bands from 213 irreducible k-points. The sums over the Fermi surface are at 300 K, without spin–orbit coupling. The plasma frequency is Drude's, unscreened. All electrons are taken to have one mean free path λ, which isn't calculated. Correlations that make electrons heavier are left out.", "These are the figures of the magnetic order that is given, and can change much with that order.", "The remaining notes are on the crystal's structure and ground state.", "Without a U, r²SCAN can turn an insulating sulfide or selenide with moments into a metal, as r²SCAN did GaV₄S₈ in our tests, though most such metals had no gap in HSE06 either.", "r²SCAN can give a metal moments that are too large, or that the real one lacks, and can choose the wrong order."], "structure": {"cell": {"a": 5.768, "c": 12.02}, "sites": [["Ni", "2c", "1/3", "2/3", 0.25], ["Ta", "2a", 0, 0, 0], ["Ta", "4f", "1/3", "2/3", 0.5028], ["S", "12i", -0.0005, 0.3324, 0.8703]], "relaxed_in": "r²SCAN", "starting_structure": "a calculated one from the Materials Cloud three-dimensional crystals database, as copied in the data set Massive Atomic Diversity"}, "values": {"plasma_frequency_eV": 2.23, "rms_fermi_velocity_1e5_m_per_s": 3.66, "resistivity_times_mean_free_path_1e-16_ohm_m2": 36.4, "lowest_plasma_frequency_eV": 0.7, "highest_plasma_frequency_eV": 2.68, "resistivity_times_mean_free_path_along_best_axis_1e-16_ohm_m2": 25.1, "resistivity_times_mean_free_path_along_worst_axis_1e-16_ohm_m2": 379}, "ground_state": {"method": "r²SCAN", "program": "dft", "energy_above_hull_meV_per_atom": 0, "magnetic_order": "antiferromagnetic"}, "notes_on_the_results": {"notes": ["The plasma frequency is 2.68 eV in the ab plane and 0.70 along c, with a root mean square of 2.23.", "The resistivity times λ is 25.1 × 10⁻¹⁶ Ω m² in the ab plane and 379 along c, with a harmonic mean of 36.4."]}, "run_times": {"this_property": ["r²SCAN single point with band energies, 5 runs (20 atoms, 324 k-points, spin-polarised): from 32 s (bands at 35 k-points) to 1.9 min (bands at 320 k-points) on 16 vCPUs (AMD EPYC), summing to 6.1 min.", "BoltzTraP2, band interpolation and Boltzmann transport, 3 runs (20 atoms, 12 bands): from 3 s (35 irreducible k-points) to 5 s (213 irreducible k-points) on 4 vCPUs (Intel Xeon), summing to 11 s.", "Together these used 98 vCPU-minutes."]}}